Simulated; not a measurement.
{"formula": "CuCr2S4", "space_group": "Pnma", "property": "plasma frequency and Fermi velocity", "method": {"name": "r²SCAN", "program": "The DFT code and BoltzTraP2 26.3.1", "known_error": "In our tests on 28 metals, its plasma frequencies missed the measured ones by 13% in the median and were mostly too high, most of all in the magnets Fe and FeSn, at 1.7 and 2.6 times the measured."}, "notes": ["BoltzTraP2 interpolated the bands from 1368 irreducible k-points. The sums over the Fermi surface are at 300 K, without spin–orbit coupling. The plasma frequency is Drude's, unscreened. All electrons are taken to have one mean free path λ, which isn't calculated. Correlations that make electrons heavier are left out.", "These are the figures of the magnetic order that is given, and can change much with that order.", "The remaining notes are on the crystal's structure and ground state.", "Without a U, r²SCAN can turn an insulating sulfide or selenide with moments into a metal, as r²SCAN did GaV₄S₈ in our tests, though most such metals had no gap in HSE06 either.", "r²SCAN can give a metal moments that are too large, or that the real one lacks, and can choose the wrong order."], "structure": {"cell": {"a": 12.001, "b": 6.916, "c": 5.718}, "sites": [["Cu", "4c", 0.0909, 0.25, 0.4144], ["Cr", "4a", 0, 0, 0], ["Cr", "4c", 0.2617, 0.25, 0.0028], ["S", "4c", 0.0888, 0.25, 0.7957], ["S", "4c", 0.421, 0.25, 0.2538], ["S", "8d", 0.1697, 0.5027, 0.231]], "relaxed_in": "r²SCAN", "starting_structure": "a calculated one from the Alexandria database"}, "values": {"plasma_frequency_eV": 1.11, "rms_fermi_velocity_1e5_m_per_s": 1.24, "resistivity_times_mean_free_path_1e-16_ohm_m2": 53.8, "lowest_plasma_frequency_eV": 0.89, "highest_plasma_frequency_eV": 1.28, "resistivity_times_mean_free_path_along_best_axis_1e-16_ohm_m2": 41.7, "resistivity_times_mean_free_path_along_worst_axis_1e-16_ohm_m2": 76.7, "spin_polarisation_of_current_percent": 87}, "ground_state": {"method": "r²SCAN", "program": "dft", "energy_above_hull_meV_per_atom": 103, "magnetic_order": "ferromagnetic"}, "notes_on_the_results": {"notes": ["The plasma frequency is 1.28 eV along c, 1.11 along b and 0.89 along a, with a root mean square of 1.11.", "The resistivity times λ is 41.7 × 10⁻¹⁶ Ω m² along c, 53.2 along b and 76.7 along a, with a harmonic mean of 53.8.", "The mean plasma frequency is 1.07 eV for the majority spin and 0.28 eV for the minority spin, which add in squares. In these sums the two spins have 0.51 and 0.01 states per eV and atom, with root-mean-square velocities of 1.21 and 2.38 × 10⁵ m/s. With one relaxation time, the current's spin polarisation is 87%, in favour of the majority spin.", "The remaining notes are on the crystal's structure and ground state.", "The crystal lies 103 meV per atom above another structure of this formula, a measured one (COD 9012141) in space group Fd-3m."]}, "run_times": {"this_property": ["r²SCAN single point with band energies, 20 runs (28 atoms, 180 k-points, spin-polarised): from 41 s (bands at 180 k-points) to 3.0 min (bands at 160 k-points) on 16 vCPUs, summing to 26 min.", "BoltzTraP2, band interpolation and Boltzmann transport, 5 runs (28 atoms, 17 bands): from 3 s (40 irreducible k-points) to 13 s (1,368 irreducible k-points) on 4 vCPUs (Intel Xeon), summing to 27 s.", "Together these used 7.0 vCPU-hours."]}}